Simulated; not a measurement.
{"formula": "Cs3Na2VF9", "space_group": "C2/m", "property": "effective masses", "method": {"name": "r²SCAN+U without spin–orbit coupling or phonons, as the bare bands' conductivity masses, averaged over each edge's carriers at 300 K", "program": "The DFT code and BoltzTraP2 26.3.1"}, "notes": ["A carrier's mass is the harmonic mean over directions.", "The distance to the next band is the least at one k-point, among the states within 0.1 eV of the edge.", "A density-of-states mass is that of one band with both spins which would hold as many carriers.", "The moments are held in their order, which a real crystal may have lost at 300 K. Another order, even of nearly the same energy, can halve or double a heavy mass.", "Values are capped at 50 mₑ. A heavier mass is only rough, and the interpolation's noise can make it far too light.", "These masses can depend strongly on the U, and with the same U two codes differed by a quarter in one of our tests. Real carriers in such a crystal may hop as small polarons, which are left out.", "Coordinates of k are in the reciprocal axes of the conventional cell.", "The remaining notes are on the crystal's structure and ground state.", "In our tests on five chlorides and bromides, the gap in r²SCAN with a U was up to 1.5 eV too narrow. We have tested no fluoride, whose gap may be several eV too narrow.", "r²SCAN+U can choose the wrong magnetic order, or give one to a crystal that really has none.", "A U can give moments to a compound with one d electron that really has none, as it does the metal SrVO₃, and VO₂, whose ions really pair.", "With a U, an order of the d orbitals can distort a crystal far more than it really does."], "caution": "Some of these results are doubtful; see the notes after them.", "structure": {"cell": {"a": 10.883, "b": 6.31, "c": 7.71, "beta": 90.04}, "sites": [["Cs", "2a", 0, 0, 0], ["Cs", "4i", 0.3328, 0, 0.2953], ["Na", "4i", 0.3322, 0, 0.8436], ["V", "2c", 0, 0, 0.5], ["F", "2b", 0, 0.5, 0], ["F", "4e", 0.25, 0.25, 0], ["F", "4i", 0.1423, 0, 0.6376], ["F", "8j", 0.0688, 0.211, 0.3652]], "relaxed_in": "r²SCAN+U (U = 1 eV on V)", "starting_structure": "a calculated one from the Alexandria database"}, "values": {"electron_mass_mₑ": "over 50", "electron_masses_by_direction_mₑ": {"along b": "over 50", "along a": "over 50", "along c": "over 50"}, "electron_density_of_states_mass_mₑ": 21, "effective_density_of_conduction_states_at_300_K_per_cm3": 2.4e+21, "conduction_bottom_at": "zone-boundary point k = (1, 0, −0.5)", "distance_to_the_next_conduction_band_of_its_spin_eV": 0.0, "distance_to_the_conduction_bottom_of_the_other_spin_eV": 0.72, "hole_mass_mₑ": "over 50", "hole_masses_by_direction_mₑ": {"at 4° from c": "over 50", "at 4° from the normal to the bc plane": "over 50", "along b": "over 50"}, "hole_density_of_states_mass_mₑ": 16, "effective_density_of_valence_states_at_300_K_per_cm3": 1.6e+21, "valence_top_at": "zone-boundary point k = (1, 0, −0.5)", "distance_to_the_next_valence_band_of_its_spin_eV": 0.37, "distance_to_the_valence_top_of_the_other_spin_eV": 0.42}, "ground_state": {"method": "r²SCAN+U", "program": "dft", "energy_above_hull_meV_per_atom": 28, "magnetic_order": "ferromagnetic", "kind_of_order_is_decided_in_this_method": false}, "notes_on_the_results": {"notes": ["Electrons, whose edge lies at the zone-boundary point k = (1, 0, −0.5): 77 mₑ along b, 150 along a and 600 along c, with a harmonic mean of 140. Their density-of-states mass, that of one band with both spins which would hold as many carriers as all their valleys do, is 20.7 mₑ. At the edge's own wavevector, the next band of its spin lies 0.06 eV higher. Among the states within 0.1 eV of the edge, that vertical distance falls to zero. The other spin's edge lies about 0.72 eV higher.", "Holes, whose edge lies at the zone-boundary point k = (1, 0, −0.5): 69 mₑ at 4° from c, 210 at 4° from the normal to the bc plane and 430 along b, with a harmonic mean of 140. Their density-of-states mass, that of one band with both spins which would hold as many carriers as all their valleys do, is 15.9 mₑ. At the edge's own wavevector, the next band of its spin lies 0.55 eV lower. Among the states within 0.1 eV of the edge, that vertical distance falls to about 0.37 eV. The other spin's edge lies about 0.42 eV lower.", "The gap of these bands, 1.48 eV, is well under HSE06's, 3.37, but HSE06 can overstate the gaps of such compounds, so either may be the nearer.", "The remaining notes are on the crystal's structure and ground state.", "The crystal's structure is within 0.1 Å of space group P-3m1.", "The crystal's relaxation began in space group P-3m1 with 15 atoms in the primitive cell, and didn't keep that symmetry.", "The magnetic order is undecided, since the lowest states are too close to rank with confidence."], "on_the_method": {"known_error": "We have no test on magnets or on bands as narrow as its electrons' and holes', whose masses depend strongly on the functional and the U, and whose real carriers often hop as small polarons."}}, "run_times": {"this_property": ["r²SCAN+U single point with band energies, 5 runs (15 atoms, 144 k-points, spin-polarised): from 16 s (bands at 1 k-point) to 49 s (bands at 320 k-points) on 16 vCPUs, summing to 2.5 min.", "BoltzTraP2, band interpolation and Boltzmann transport (15 atoms, 7 bands, 59 irreducible k-points): 6 s on 4 vCPUs (AMD EPYC).", "Together these used 41 vCPU-minutes."]}}